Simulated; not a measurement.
{"formula": "Tb(SO4)(OH)", "space_group": "P2_1/c", "property": "elastic stiffness", "method": {"name": "r²SCAN, from the stresses under strains of about 1% with the atoms relaxed, at 0 K", "program": "our DFT code", "known_error": "In our tests of r²SCAN on semiconductors and insulators without moments, the bulk modulus was typically 6% from the measured one (167 crystals), and the shear modulus 4%, mostly too high (57)."}, "notes": ["The constants are the independent ones, in Voigt's notation, with x along a and y in the plane of a and b.", "The first three moduli are a polycrystal's, as Hill's means of Reuss's and Voigt's bounds, and they give the sound speeds and the Debye temperature. The hydrostatic bulk modulus is a single crystal's, in the limit of zero pressure. The minimum conductivity is Cahill's estimate of what vibrations alone would carry in the same solid fully disordered, at high temperature, and isn't the crystal's.", "An elastically stable crystal can still have unstable vibrations.", "With 4f held in the core, any softening from those electrons' order or their response to a strain is left out. In our tests on 19 such crystals of trivalent lanthanides, eight of them elements, the bulk modulus was typically 4% from the measured one.", "The remaining notes are on the crystal's structure and ground state.", "Tb is calculated as trivalent, with its 4f electrons held in the core, so their moment and levels are left out. Its PAW file is pslibrary's, regenerated with an added f projector that was set by agreement with VASP.", "Tb's filled 4f level can really lie above the anions' bands, and narrow the gap greatly.", "The gap in r²SCAN is usually too narrow, unless a real 4f level lies inside it."], "structure": {"cell": {"a": 7.989, "b": 10.945, "c": 11.042, "beta": 132.5}, "sites": [["Tb", "4e", 0.2109, 0.0618, 0.3723], ["Tb", "4e", 0.2777, 0.5758, 0.5895], ["H", "4e", 0.0466, 0.12, 0.8821], ["H", "4e", 0.4493, 0.5874, 0.1431], ["S", "4e", 0.1336, 0.1713, 0.6345], ["S", "4e", 0.4091, 0.691, 0.366], ["O", "4e", 0.0293, 0.5459, 0.6298], ["O", "4e", 0.0482, 0.5953, 0.9027], ["O", "4e", 0.0962, 0.1995, 0.1565], ["O", "4e", 0.125, 0.1721, 0.4973], ["O", "4e", 0.2297, 0.6277, 0.3497], ["O", "4e", 0.3189, 0.7376, 0.206], ["O", "4e", 0.3542, 0.1263, 0.7832], ["O", "4e", 0.4069, 0.1045, 0.0711], ["O", "4e", 0.4854, 0.0126, 0.3566], ["O", "4e", 0.4933, 0.7058, 0.9799]], "relaxed_in": "r²SCAN", "starting_structure": "a measured one from the Crystallography Open Database"}, "values": {"bulk_modulus_GPa": 71.1, "shear_modulus_GPa": 41.4, "young_modulus_GPa": 104, "poisson_ratio": 0.26, "elastically_stable": true, "elastic_constants_GPa": {"C11": 154, "C12": 55.3, "C13": 57.7, "C22": 95.0, "C23": 25.7, "C33": 144, "C44": 42.1, "C55": 36.3, "C66": 50.5, "C15": -3.6, "C25": 3.8, "C35": 2.0, "C46": -7.1}, "density_g_per_cm3": 5.08, "hydrostatic_bulk_modulus_GPa": 67.7, "bulk_modulus_bounds_GPa": [67.7, 74.5], "shear_modulus_bounds_GPa": [40.1, 42.7], "universal_anisotropy_index": 0.43, "bulk_over_shear_modulus": 1.72, "young_moduli_along_x_y_z_GPa": [107, 74.2, 122], "linear_compressibilities_along_x_y_z_per_TPa": [1.71, 8.27, 4.78], "longitudinal_sound_speed_km_per_s": 4.99, "transverse_sound_speed_km_per_s": 2.86, "mean_sound_speed_km_per_s": 3.17, "debye_temperature_K": 423, "minimum_lattice_thermal_conductivity_W_per_m_K": 1.2}, "ground_state": {"method": "r²SCAN", "program": "our DFT code", "energy_above_hull_meV_per_atom": 0, "magnetic_order_without_4f_moments": "none"}, "run_times": {"this_property": ["Our DFT code, r²SCAN relaxation in a fixed cell for the elastic constants, 9 runs (64 atoms, 36 k-points): from 51 s (5 steps) to 2.8 min (7 steps) on 16 vCPUs (Intel Xeon), summing to 15 min."]}}